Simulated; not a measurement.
{"formula": "YIrF6", "space_group": "R-3", "property": "point defect", "of": {"defect": "Pm on Y's site"}, "method": {"name": "r²SCAN supercell at one k-point, searched from several starting structures in PBEsol, corrected for its size, and set against HSE06's band edges, with the 4f electrons of Pm held in the core, as many as Pm³⁺ has", "program": "VASP 6.6.1, with our DFT code for the band edges and the permittivity, and pydefect 0.10.1 for the correction", "known_error": "This sort of defect wasn't checked systematically, but donors' levels deeper than 0.1 eV were 0.4 eV from measured ones on average, and anion vacancies' 0.6 eV; any level at which the 4f shell of Pm gains or loses an electron is missing, and so is any charge that needs one; formation energies were 0.5 eV off for Schottky and Frenkel pairs, nearly all in halides, and a like calculation of neutral oxygen vacancies was 0.8 eV off."}, "notes": ["Charges from +2 to −2 were calculated, in a supercell of 48 atoms whose images lie 9.5 Å apart. There, at one mean-value k-point, away from Γ, VASP relaxed 14 defect structures with PBEsol, and then, with r²SCAN, the best at each charge that the defect held. A relaxation stops, often at its first step in the second functional, once it is predicted to gain under 4 meV more in the first or 8 meV in the second, and that gain is counted. One that runs out of steps may have up to 50 meV left. The size correction (after Kumagai and Oba) uses a static permittivity of 5.2 to 5.7 by axis.", "The band edges are HSE06's, by our DFT code, 4.5 eV apart. Aligned by the mean electrostatic potential, HSE06's valence-band top lies 1.02 eV below r²SCAN's, and its conduction-band bottom 0.69 eV above r²SCAN's, whose gap is 2.79 eV with the supercell's settings. These values leave out spin–orbit coupling, which narrows the ground state's gap by 0.36 eV. Unless it is said below, a deep level stays put while those edges move, so its depth changes by that edge's shift.", "An electron that might trap itself beside it wasn't sought. Only the nearest neighbours are listed, so longer bonds may be left out.", "The remaining notes are on the crystal's structure and ground state.", "In our tests on compounds of Rh, Ir, Pd, Pt or Au with oxygen or a halogen, the gap in r²SCAN was typically 30 to 50% narrower than HSE06's, which may itself be too wide.", "With spin–orbit coupling a gap in r²SCAN is usually too narrow, so it needn't be nearer the real one than the gap without."], "caution": "Some of these results are doubtful; see the notes after them.", "structure": {"cell": {"a": 5.279, "c": 14.838}, "sites": [["Y", "3a", 0, 0, 0], ["Ir", "3b", 0, 0, 0.5], ["F", "18f", 0.0193, 0.3719, 0.2474]], "relaxed_in": "r²SCAN", "starting_structure": "a calculated one from the Alexandria database"}, "values": {"stable_charges": null, "transition_levels": null, "formation_energy_with_fermi_level_at_valence_band_top_eV": null, "formation_energy_with_fermi_level_in_mid_gap_eV": null}, "ground_state": {"method": "r²SCAN", "program": "our DFT code", "energy_above_hull_meV_per_atom": 73, "magnetic_order": "none"}, "notes_on_the_results": {"notes": ["The defect's levels aren't settled, since at a charge of +2 a run didn't finish or didn't settle.", "The study goes on without counting those runs of the defect, so none of the numbers below is settled. That leaves no calculated state at a charge of +2, though one there may be stable. It may lie far lower, so any formation energy below may be far too high, and any charge beyond those that were calculated is a guess. As the Fermi level rises through the gap, the defect's charge goes from +1 to 0. (+1/0) lies 1.17 eV above the valence-band top and 3.33 eV below the conduction-band bottom: its hole traps itself on a single Ir (one with 6 F neighbours). That comes from the closed shell's own orbital, counted from the band edge, which avoids the self-interaction that spreads such a carrier. This level moves with that edge, so HSE06's shift is no part of its depth. This study doesn't try the perfect crystal, which may trap a hole as deeply by itself.", "At a charge of 0, it has 6 F at 2.25 Å, where Y had 6 F at 2.18 Å. At a charge of +1 the defect has the trapped hole. 80% of its orbital is on one Ir. The Ir's 6 bonds to F, of 2.01 Å, shorten by between 0.03 and 0.09 Å.", "Formation energy, not settled: 0.25 eV with the Fermi level in mid-gap (−0.91 eV at the valence-band top and 0.25 eV at the conduction-band bottom), under the conditions of growth that favour the defect most, with chemical potentials, counted from the elements at 0 K, of −11.72 eV for Pm and −11.77 eV for Y, in equilibrium with solid YF₃ from the Materials Project and solid PmF₃ (structure by analogy). Where the energy is below zero, the defect would form until it had moved the Fermi level. These energies put the crystal 73 meV per atom above its competing phases of other formulas, so it is taken as level with them, which narrows the chemical potentials' range or fixes them.", "At a charge of +1 the defect can capture an electron from the conduction-band bottom, which frees 3.33 eV. Its luminescence isn't settled, since its levels aren't, so these numbers are only for information. The atoms then move, by 3.0 amu^½ Å in mass-weighted distance, and give 1.17 eV to phonons, so the emission peaks at 2.17 eV. Of that relaxation, 0.41 eV is the correction for the cell's size, mostly for the ions' polarisation beyond it. The motion and its forces are only those within the cell. By the forces that set off that motion, the phonons' mean energy is 72 meV, and so the Huang–Rhys factor is 16. That makes the band 0.68 eV wide at half its height in the cold, and 0.73 eV at 300 K. The two states' parabolas cross 1.0 eV up, which is the classical barrier to capture without light. Any error in HSE06's gap passes into these energies.", "At a charge of +2 at least one starting structure didn't settle, or rearranged the whole cell, and is left out. The 4f electrons of Pm are held in the core, so any band edge, level or trapping that they would bring is left out."]}, "run_times": {"this_property": ["Our DFT code, r²SCAN single point (8 atoms, 98 k-points): 5 s on 4 vCPUs (AMD EPYC).", "Our DFT code, HSE06 single point with band energies (8 atoms, 98 k-points, bands at 3 k-points): 31 s on 16 vCPUs (AMD EPYC).", "Our DFT code, r²SCAN single point with band energies (8 atoms, 196 k-points, bands at 4 k-points): 7 s on 4 vCPUs (AMD EPYC).", "Our DFT code, r²SCAN DFPT Γ-point phonons, permittivity and Born charges with their ground state (8 atoms, 5×5×5 k-mesh, further k-points of its own for the field's response): 17 s on 16 vCPUs (AMD EPYC).", "pydefect, finite-size charge corrections, 14 runs: 2 to 4 s each on 4 vCPUs (AMD EPYC), summing to 36 s.", "Its runs, timed or not, include those on the perfect crystal, and any on an element, but not those behind its hull of competing phases."]}}